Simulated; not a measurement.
{"material": "amorphous SiO₂/largely crystalline HfO₂ with an oxide layer of 75% Sn and 25% Li", "family": "dipole layers between amorphous silica and largely crystalline hafnia", "design": {"dopant": "Sn", "codopant": "Li", "share": 25}, "added_cations_1e14_per_cm2": {"Li": 1.81, "Sn": 5.44}, "method": "Learned potentials made this structure. NEP89 quenched the two films, and PET-MAD relaxed them, and then, with every mass set to 25 u, melted the middle of the stack at 5000 K, held it at 3200 K for 4.5 ps, cooled it to 1400 K in 9 ps and then to 100 K, and relaxed it. r²SCAN at 500 eV (PAW, Γ point, dipole correction) then relaxed it for up to 12 steps, towards 0.12 eV/Å. Atoms tagged 0 stayed where the potentials put them, and those tagged 2 moved as one body. The undoped stacks' and crystalline oxides' values were calculated beforehand in the DFT code, with the same PAW files. A threshold shift is the vacuum step of a blank, which is the same stack with a layer of HfO₂, less this stack's.", "check_against_measurements": "This method missed its check: for six elements, differences between mean shifts were 0.32 V off, where 0.25 was allowed and predicting no change gives 0.44. That supports a large change's direction, and not its size. The other quantities are unchecked. No measured shift was compared for Li. No measured shift was compared for Sn.", "limits": "There is no silicon channel, gate metal or fixed charge, and the layer was put at the interface by hand. The potentials have no explicit long-range electrostatics. PET-MAD's energies favour large dipoles more than r²SCAN's do, so it probably exaggerates differences between layers. The slab's free faces can set its gap. The melt's height is fixed by an assumed volume for each oxide, which the added thickness mostly repeats.", "note": "This is one small glass. Its step scatters from glass to glass by 0.6 to 1.2 V, depending on the layer, so only the mean of many is a prediction. A state's shares are as the DFT code divides it among the atoms, and another division would give other shares.", "zero_of_the_shifts": "The blank only adds HfO₂ to HfO₂, which should shift nothing, yet its vacuum step lies 0.26 ± 0.05 V from that of the stack with no layer, for an unknown cause. So the zero of these shifts is unsure by about that much, and those from the blank were mostly more negative than the measured ones.", "threshold_shift_of_all_cells_V": {"mean": -0.307, "standard_error": 0.076, "cells": 122, "mean_from_the_stack_with_no_layer": -0.059}, "r2SCAN": {"vacuum_step_hafnia_less_silica_eV": -0.894, "slab_gap_eV": 2.808, "highest_filled_state_shares": {"O": 0.93, "Si": 0.0, "Hf": 0.05, "Sn": 0.0, "Li": 0.02}, "lowest_empty_state_shares": {"O": 0.57, "Si": 0.03, "Hf": 0.06, "Sn": 0.33, "Li": 0.01}, "threshold_shift_V": 0.127, "largest_force_left_eV_per_angstrom": 0.116, "dopants": {"Li": {"effective_coordination_number": 2.67, "oxygen_bond_angstrom": 1.88, "share_of_its_oxygens_on_Si": 0.17, "share_of_its_oxygens_on_Hf": 0.67}, "Sn": {"effective_coordination_number": 4.88, "oxygen_bond_angstrom": 2.031, "share_of_its_oxygens_on_Si": 0.33, "share_of_its_oxygens_on_Hf": 0.62}}, "Si_O_Si_bridges": 44, "oxygens_on_one_Si": 8, "O_O_bonds": 0}, "structure_from_the_learned_potentials": {"cell_angstrom": [10.5, 10.5, 29.0], "elements": "O Si Si O O Si Si O O Si O O O O O O Si Si O O O O O Si O O O O O Si O O Si Si Si O O O O O Si O Si O O Si O Si O O O O O O Si Si Si O Si O Si O O O O O Si Si Si O O O O O Hf O O O O O Hf O Hf O Hf O O O O Hf O O O O O Hf O Hf Hf O Hf O O Hf Hf O O O O Hf O O Hf O O Hf Hf O Hf Hf O Hf Hf O O O Hf O O O O Hf O Hf O O Hf Hf O O O O O O O O Sn O Sn O Sn Sn O O O Sn O O O Li O Li Sn O O", "tags": "100010010110110111110011000011111010011100101100100110011100101100100111222212212121221211222221122221211212112212211212111111212112211222111111111111111111111111111", "positions_angstrom": [[0.406, 4.129, 10.289], [0.858, 0.258, 6.623], [0.683, 7.931, 6.275], [0.767, 7.976, 7.905], [2.787, 3.841, 17.838], [5.648, 7.048, 6.53], [1.409, 3.101, 6.688], [6.394, 6.783, 10.953], [6.904, 7.275, 5.477], [2.408, 1.852, 12.48], [10.454, 8.754, 12.491], [8.52, 2.298, 8.15], [3.254, 5.669, 13.583], [3.4, 2.924, 13.318], [2.857, 6.079, 7.995], [2.494, 7.971, 12.535], [5.32, 7.939, 10.458], [3.411, 4.241, 14.38], [8.211, 8.342, 11.171], [2.126, 9.194, 10.184], [10.346, 3.455, 6.43], [1.143, 9.414, 5.741], [1.617, 9.808, 14.85], [9.5, 9.295, 11.334], [4.306, 6.373, 5.874], [8.108, 4.556, 6.929], [7.948, 8.412, 7.562], [8.141, 2.042, 5.677], [9.086, 0.324, 11.564], [7.686, 2.622, 9.522], [9.518, 8.258, 16.176], [1.327, 6.537, 10.131], [7.943, 0.941, 14.365], [8.178, 8.204, 5.941], [7.859, 1.346, 11.501], [1.36, 10.481, 8.146], [1.685, 6.778, 5.747], [2.206, 2.262, 10.905], [6.15, 9.015, 9.52], [2.861, 0.252, 12.334], [8.206, 0.493, 6.231], [6.148, 6.028, 7.678], [0.316, 5.576, 11.03], [6.993, 0.261, 7.326], [4.6, 8.96, 11.552], [2.921, 9.253, 11.621], [1.627, 2.932, 8.275], [8.802, 3.104, 6.754], [10.057, 9.269, 9.817], [5.395, 8.51, 7.259], [6.852, 3.969, 9.18], [8.456, 2.803, 10.988], [4.046, 7.053, 9.983], [9.749, 0.4, 6.745], [2.838, 5.842, 6.401], [1.811, 3.411, 9.839], [8.025, 6.817, 10.653], [4.55, 4.642, 15.472], [6.639, 9.308, 7.994], [1.596, 1.596, 6.055], [1.968, 6.626, 13.296], [2.412, 4.269, 6.115], [7.112, 1.104, 12.925], [6.917, 1.273, 10.12], [9.667, 7.594, 5.752], [8.064, 9.692, 5.236], [2.817, 6.091, 9.579], [0.899, 9.18, 8.996], [7.376, 5.182, 8.246], [8.231, 6.226, 9.141], [0.968, 1.933, 13.238], [2.991, 4.534, 10.011], [4.542, 6.529, 21.953], [4.212, 8.279, 23.764], [3.063, 10.029, 23.338], [7.02, 4.779, 23.717], [0.585, 1.323, 20.0], [9.465, 8.282, 23.761], [7.063, 10.033, 21.758], [1.14, 6.502, 17.933], [0.399, 1.279, 22.231], [6.398, 5.43, 17.768], [5.656, 4.778, 22.239], [8.408, 1.257, 19.778], [3.066, 3.029, 23.335], [1.768, 4.785, 23.714], [3.226, 8.387, 19.866], [7.069, 6.523, 21.756], [1.935, 3.965, 15.165], [7.243, 9.977, 19.598], [4.539, 3.029, 21.944], [4.538, 10.032, 21.953], [9.79, 6.533, 21.948], [1.767, 1.279, 23.704], [9.464, 4.785, 23.764], [2.024, 9.988, 19.634], [8.983, 6.24, 18.021], [8.319, 6.53, 23.341], [5.654, 1.282, 22.242], [9.462, 1.275, 23.759], [8.318, 3.03, 23.346], [6.638, 8.13, 14.682], [1.814, 3.033, 21.751], [1.868, 3.17, 19.676], [4.592, 4.625, 18.528], [7.069, 3.03, 21.759], [3.547, 1.476, 16.453], [9.79, 3.033, 21.955], [8.298, 2.823, 17.741], [8.211, 4.704, 16.886], [9.784, 10.03, 21.943], [7.023, 8.279, 23.709], [9.81, 1.422, 18.299], [1.814, 10.026, 21.75], [1.818, 6.529, 21.751], [7.178, 2.936, 19.62], [7.301, 6.436, 19.487], [4.208, 1.284, 23.763], [4.675, 8.344, 18.159], [3.066, 6.528, 23.339], [5.838, 4.78, 20.139], [4.581, 1.19, 18.141], [2.274, 6.515, 19.74], [5.952, 8.2, 19.983], [0.803, 4.922, 20.209], [5.851, 10.142, 18.087], [0.405, 4.784, 22.236], [3.916, 6.476, 18.467], [1.771, 8.281, 23.708], [6.741, 7.839, 17.408], [0.685, 8.253, 19.947], [8.317, 10.029, 23.34], [7.02, 1.284, 23.718], [9.913, 8.133, 18.26], [3.07, 1.386, 19.468], [4.21, 4.775, 23.758], [0.403, 8.283, 22.233], [5.652, 8.281, 22.239], [8.491, 8.187, 19.68], [5.888, 1.191, 20.12], [8.248, 4.646, 19.816], [0.33, 3.343, 18.293], [8.752, 2.329, 14.52], [0.706, 10.065, 18.007], [7.325, 5.329, 15.295], [3.251, 9.836, 17.864], [1.247, 4.763, 16.939], [1.017, 5.577, 12.472], [7.602, 9.199, 16.128], [9.28, 6.022, 11.337], [2.011, 0.266, 16.449], [5.803, 6.516, 15.721], [10.045, 4.418, 15.882], [0.382, 1.527, 16.348], [4.347, 7.712, 16.27], [0.018, 8.751, 14.483], [6.894, 0.529, 15.535], [3.259, 4.668, 20.111], [8.615, 10.031, 17.885], [5.748, 9.133, 13.37], [5.622, 2.883, 18.191], [9.882, 4.869, 19.205], [0.15, 2.77, 14.797], [1.093, 7.047, 14.587], [8.904, 10.095, 14.444]]}, "structure_after_r2SCAN": {"cell_angstrom": [10.5, 10.5, 29.0], "elements": "O Si Si O O Si Si O O Si O O O O O O Si Si O O O O O Si O O O O O Si O O Si Si Si O O O O O Si O Si O O Si O Si O O O O O O Si Si Si O Si O Si O O O O O Si Si Si O O O O O Hf O O O O O Hf O Hf O Hf O O O O Hf O O O O O Hf O Hf Hf O Hf O O Hf Hf O O O O Hf O O Hf O O Hf Hf O Hf Hf O Hf Hf O O O Hf O O O O Hf O Hf O O Hf Hf O O O O O O O O Sn O Sn O Sn Sn O O O Sn O O O Li O Li Sn O O", "tags": "100010010110110111110011000011111010011100101100100110011100101100100111222212212121221211222221122221211212112212211212111111212112211222111111111111111111111111111", "positions_angstrom": [[0.372, 4.047, 10.287], [0.858, 0.258, 6.623], [0.683, 7.931, 6.275], [0.767, 7.976, 7.905], [2.357, 3.558, 17.49], [5.648, 7.048, 6.53], [1.409, 3.101, 6.688], [6.382, 6.718, 10.919], [6.904, 7.275, 5.477], [2.324, 1.717, 12.396], [10.419, 8.652, 12.346], [8.52, 2.298, 8.15], [3.216, 5.516, 13.624], [3.276, 2.764, 13.285], [2.857, 6.079, 7.995], [2.492, 7.835, 12.518], [5.309, 7.885, 10.448], [3.178, 4.032, 14.368], [8.191, 8.292, 11.065], [2.095, 9.107, 10.178], [10.346, 3.455, 6.43], [1.143, 9.414, 5.741], [1.354, 9.66, 14.575], [9.448, 9.268, 11.244], [4.306, 6.373, 5.874], [8.108, 4.556, 6.929], [7.948, 8.412, 7.562], [8.141, 2.042, 5.677], [8.978, 0.267, 11.539], [7.646, 2.601, 9.493], [9.193, 7.925, 15.877], [1.276, 6.474, 10.092], [7.674, 0.7, 14.146], [8.178, 8.204, 5.941], [7.71, 1.234, 11.395], [1.36, 10.481, 8.146], [1.685, 6.778, 5.747], [2.217, 2.167, 10.829], [6.13, 8.976, 9.514], [2.817, 0.136, 12.305], [8.206, 0.493, 6.231], [6.148, 6.028, 7.678], [0.287, 5.508, 11.003], [6.993, 0.261, 7.326], [4.563, 8.894, 11.535], [2.883, 9.138, 11.613], [1.627, 2.932, 8.275], [8.802, 3.104, 6.754], [10.027, 9.347, 9.748], [5.395, 8.51, 7.259], [6.852, 3.969, 9.18], [8.333, 2.718, 10.999], [4.025, 7.001, 9.991], [9.749, 0.4, 6.745], [2.838, 5.842, 6.401], [1.797, 3.366, 9.835], [8.011, 6.754, 10.637], [4.202, 4.368, 15.591], [6.639, 9.308, 7.994], [1.596, 1.596, 6.055], [1.946, 6.5, 13.29], [2.412, 4.269, 6.115], [6.84, 0.871, 12.712], [6.854, 1.222, 9.971], [9.667, 7.594, 5.752], [8.064, 9.692, 5.236], [2.788, 6.054, 9.576], [0.899, 9.18, 8.996], [7.376, 5.182, 8.246], [8.263, 6.2, 9.122], [0.822, 1.777, 13.014], [2.961, 4.501, 10.02], [4.16, 6.225, 21.6], [3.83, 7.974, 23.411], [2.682, 9.725, 22.985], [6.639, 4.475, 23.365], [0.207, 1.014, 19.657], [9.083, 7.978, 23.408], [6.682, 9.728, 21.406], [0.799, 6.282, 17.632], [0.018, 0.975, 21.879], [6.12, 5.1, 17.438], [5.274, 4.474, 21.887], [8.028, 0.978, 19.428], [2.684, 2.724, 22.983], [1.387, 4.48, 23.361], [2.865, 8.083, 19.533], [6.688, 6.219, 21.404], [1.613, 3.825, 14.918], [6.912, 9.671, 19.276], [4.158, 2.725, 21.592], [4.156, 9.728, 21.601], [9.409, 6.228, 21.596], [1.385, 0.975, 23.351], [9.082, 4.48, 23.412], [1.656, 9.684, 19.308], [8.658, 5.875, 17.686], [7.938, 6.225, 22.988], [5.273, 0.977, 21.89], [9.08, 0.971, 23.407], [7.936, 2.726, 22.994], [6.361, 7.957, 14.384], [1.432, 2.729, 21.399], [1.516, 2.876, 19.333], [4.228, 4.321, 18.014], [6.688, 2.725, 21.407], [3.263, 1.246, 16.168], [9.408, 2.729, 21.603], [7.93, 2.578, 17.401], [7.835, 4.416, 16.476], [9.402, 9.725, 21.59], [6.641, 7.975, 23.357], [9.447, 1.145, 17.982], [1.432, 9.722, 21.398], [1.437, 6.224, 21.399], [6.8, 2.688, 19.283], [6.942, 6.089, 19.175], [3.827, 0.979, 23.411], [4.318, 8.055, 17.85], [2.684, 6.224, 22.986], [5.455, 4.482, 19.744], [4.272, 0.87, 17.884], [1.968, 6.186, 19.423], [5.593, 7.901, 19.637], [0.449, 4.637, 19.846], [5.552, 9.823, 17.743], [0.023, 4.479, 21.884], [3.594, 6.192, 18.112], [1.389, 7.977, 23.356], [6.414, 7.511, 17.061], [0.313, 7.989, 19.626], [7.936, 9.724, 22.987], [6.638, 0.979, 23.366], [9.586, 7.767, 17.956], [2.7, 1.092, 19.142], [3.829, 4.471, 23.406], [0.022, 7.978, 21.88], [5.27, 7.976, 21.887], [8.129, 7.868, 19.328], [5.508, 0.881, 19.766], [7.9, 4.351, 19.588], [-0.063, 3.055, 17.973], [8.473, 2.103, 14.262], [0.377, 9.798, 17.655], [6.926, 5.084, 14.89], [2.936, 9.564, 17.563], [0.827, 4.535, 16.679], [1.035, 5.464, 12.415], [7.308, 8.95, 15.867], [9.251, 5.95, 11.343], [1.716, 0.069, 16.199], [5.526, 6.362, 15.416], [9.704, 4.203, 15.53], [0.081, 1.306, 16.047], [4.021, 7.508, 15.922], [-0.2, 8.529, 14.318], [6.57, 0.262, 15.247], [2.923, 4.349, 19.703], [8.286, 9.739, 17.563], [5.444, 9.238, 13.362], [5.264, 2.572, 17.855], [9.489, 4.496, 18.887], [-0.124, 2.555, 14.511], [0.979, 6.894, 14.519], [8.664, 9.882, 14.258]]}, "run_times": ["melt and quench of 2 cells with the learned potential PET-MAD, 64 runs (165 atoms): 2,043 to 7,352 s each on 4 vCPUs (AMD EPYC, Intel Xeon).", "r²SCAN relaxation, 126 runs (165 atoms): 115 to 735 s each on 16 vCPUs (AMD EPYC, Intel Xeon).", "HSE06 single point, 3 runs (165 atoms): 440 to 572 s each on 16 vCPUs (AMD EPYC)."]}